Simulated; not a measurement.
{"formula": "Mn6RuPt", "space_group": "P4/mmm", "property": "electric field gradients and quadrupole couplings", "method": {"name": "r²SCAN", "program": "dft", "known_error": "These runs use the DFT code's usual PAW data, as the ground state did."}, "notes": ["The gradients are for atoms at rest. Vzz is the tensor's principal value of largest size. A coupling is the size of eQVzz/h, for the isotope's tabulated quadrupole moment Q (Stone, IAEA, INDC(NDS)-0833, 2021). A site's number counts its element's sites in the structure's order.", "Spin–orbit coupling is left out, which can move the gradients at and beside Pt. In our tests it moved some heavy elements' by next to nothing, and Bi's in Bi₂Se₃ by over half.", "We haven't compared a gradient at Pt with measurement, so the known error doesn't cover it.", "The remaining notes are on the crystal's structure and ground state.", "r²SCAN can give a metal moments that are too large, or that the real one lacks, and can choose the wrong order.", "r²SCAN's large moments on Mn made several metals' volumes over 5% too large in our tests."], "caution": "Some of these results are doubtful; see the notes after them.", "values": {"sites": {"Mn1": {"Vzz_1e21_V_per_m2": 3.01, "asymmetry": 0.22, "isotope": "55Mn", "quadrupole_coupling_size_MHz": 24.0, "highest_NQR_line_MHz": 7.14}, "Mn2": {"Vzz_1e21_V_per_m2": 3.07, "asymmetry": 0.19, "isotope": "55Mn", "quadrupole_coupling_size_MHz": 24.5, "highest_NQR_line_MHz": 7.3}, "Mn3": {"Vzz_1e21_V_per_m2": 2.99, "asymmetry": 0.03, "isotope": "55Mn", "quadrupole_coupling_size_MHz": 23.8, "highest_NQR_line_MHz": 7.15}, "Ru": {"Vzz_1e21_V_per_m2": 0.44, "asymmetry": 0.45, "isotope": "101Ru", "quadrupole_coupling_size_MHz": 4.91, "highest_NQR_line_MHz": 1.42}, "Pt": {"Vzz_1e21_V_per_m2": -7.16, "asymmetry": 0.4, "Vzz_axis": "at right angles to c"}}}, "structure": {"cell": {"a": 3.815, "c": 7.765}, "sites": [["Mn", "1a", 0, 0, 0], ["Mn", "1b", 0, 0, 0.5], ["Mn", "4i", 0, 0.5, 0.2459], ["Ru", "1c", 0.5, 0.5, 0], ["Pt", "1d", 0.5, 0.5, 0.5]], "relaxed_in": "r²SCAN", "starting_structure": "a calculated one from the Alexandria database"}, "ground_state": {"method": "r²SCAN", "program": "dft", "energy_above_hull_meV_per_atom": null, "magnetic_order": "ferrimagnetic"}, "notes_on_the_results": {"notes": ["By Löwdin's projections in the DFT code, Pt's d orbitals hold 9.10 electrons, and dxy + dx²−y² − (dxz + dyz)/2 − dz² is −0.02, with z along the axis of Vzz. These counts move charge from anions to cations, so they compare only between sites with like neighbours, and to about 0.03 electron. A positive imbalance makes Vzz more positive, but uneven p orbitals, which aren't counted, often outweigh it.", "The gradient at Pt is what is left of large parts that cancel.", "At Mn1, Mn2, Mn3 and Ru, a coarser mesh of k-points may change the gradient by up to a quarter, or by 0.04 × 10²¹ V/m² where it is small.", "The gradients are those of the magnetic state, whose order, uneven filling of the orbitals or slight distortion can give a site a gradient or an asymmetry that the structure's symmetry forbids. Where it makes a site's atoms differ, the largest is given. Vzz runs from +1.16 to +2.99 at Mn3. An NQR line leaves out the hyperfine field of that order, which would split it.", "The remaining notes are on the crystal's structure and ground state.", "A non-collinear magnetic order, of which none was calculated, is likely to be lower.", "In its magnetic order, a distortion strains the crystal by up to 1.8%, which is averaged out in the structure that is given.", "We don't give the energy above the hull, which is in doubt."]}, "run_times": {"this_property": ["r²SCAN single point with electric field gradients (8 atoms, 3,536 k-points, spin-polarised): 72 s on 16 vCPUs (Intel Xeon).", "r²SCAN single point with electric field gradients on a coarser k-mesh as a check (8 atoms, 1,584 k-points, spin-polarised): 63 s on 16 vCPUs (Intel Xeon).", "r²SCAN single point (8 atoms, 800 k-points, spin-polarised): 43 s on 16 vCPUs (AMD EPYC).", "Together these used 47 vCPU-minutes."]}}